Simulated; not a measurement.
{"formula": "ScNi3As2", "space_group": "C2/m", "property": "orbital make-up of the electronic states", "method": {"name": "r²SCAN, with Löwdin's projections of the states", "program": "our DFT code", "known_error": "In our tests on 61 crystals, our DFT code and VASP agreed within 0.05 eV on a centre and 1 point on a share nine times in ten, but another choice of orbitals often changes a share by 10 to 60% of itself, and typically moves a centre by 0.1 eV, or by 0.3 for an early metal's d and 0.7 for a metal's p."}, "notes": ["Our DFT code projects the states on free atoms' orbitals, made orthogonal by Löwdin's method, and our own script averages over energy, so counts and shares are approximate.", "A shell's centre is the mean energy of the middle 80% of its filled states, over all its element's atoms, and its marks are the means around their 10% and 90% points. Its count includes its share of the bonds, so a formally empty shell has one too.", "Energies are from the Fermi level, and states are counted down to −12 eV, or −17 for Sc 3d, As 4s and As 4p. A shell may have gaps between its marks, so its centre is a mean and needn't be a level. Weight in a distant band can pull a mark far out, and the centre too.", "Densities of states are of both spins, and are converged to about 5%, except beside narrow peaks and in dips. Those at the Fermi level are averaged over about 0.1 eV, so beside a steep edge they take in its tail.", "The rest of the states lies in shells that aren't named, such as most elements' outer s, or in no orbital, as between the atoms. Most metals' empty p shells aren't projected on, so their neighbours' counts and shares take in part of that weight.", "The d shell of Sc is wide enough to take in part of the neighbours' states, so its weight in the filled states and at the Fermi level can be too high."], "values": {"filled_shells": {"Sc 3d": {"electrons_per_atom": 2.0, "centre_eV": -2.65, "lower_mark_eV": -7.6, "upper_mark_eV": -0.4}, "Ni 3d": {"electrons_per_atom": 8.9, "centre_eV": -2.24, "lower_mark_eV": -4.2, "upper_mark_eV": -0.9}, "As 4s": {"electrons_per_atom": 1.6, "centre_eV": -12.64, "lower_mark_eV": -13.8, "upper_mark_eV": -8.7}, "As 4p": {"electrons_per_atom": 3.9, "centre_eV": -4.97, "lower_mark_eV": -7.1, "upper_mark_eV": -1.8}}, "states_at_the_fermi_level_per_eV_per_atom": 0.52, "mean_states_per_eV_per_atom_in_ranges_from_the_fermi_level": {"−1.5 to 0 eV": 0.86, "−0.3 to 0 eV": 0.61, "0 to 0.3 eV": 0.48, "0 to 1.5 eV": 0.42}, "shares_at_the_fermi_level_percent": {"Ni 3d": 59, "Sc 3d": 18, "As 4p": 18, "As 4s": 1, "the rest": 4}, "states_at_the_fermi_level_per_eV_per_atom_of_its_element": {"Sc 3d": 0.56, "Ni 3d": 0.61, "As 4s": 0.018, "As 4p": 0.28}}, "structure": {"cell": {"a": 15.228, "b": 3.721, "c": 9.196, "beta": 106.5}, "sites": [["Sc", "2a", 0, 0, 0], ["Sc", "4i", 0.1541, 0, 0.6999], ["Ni", "2d", 0, 0.5, 0.5], ["Ni", "4i", 0.042, 0, 0.3356], ["Ni", "4i", 0.2158, 0, 0.3895], ["Ni", "4i", 0.321, 0, 0.0306], ["Ni", "4i", 0.3811, 0, 0.8012], ["As", "4i", 0.1987, 0, 0.1336], ["As", "4i", 0.36, 0, 0.5399], ["As", "4i", 0.4604, 0, 0.2111]], "relaxed_in": "r²SCAN", "starting_structure": "a calculated one from the Alexandria database"}, "ground_state": {"method": "r²SCAN", "program": "our DFT code", "energy_above_hull_meV_per_atom": 6, "magnetic_order": "none"}, "notes_on_the_results": {"notes": ["Within 1.5 eV of the Fermi level the density of states, per eV and atom and averaged over about 0.1 eV, is highest (1.89) at the lower end of that range. Within 1.5 eV of the Fermi level it is lowest (0.35) at +1.15 eV."]}, "run_times": {"this_property": ["Our DFT code, r²SCAN single point with density of states (18 atoms, 400 k-points, 2,592-point k-mesh for the density of states): 2.1 min on 16 vCPUs (AMD EPYC)."]}}